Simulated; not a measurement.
{"material": "amorphous Si₆₀B₂₉Sr₁₁ oxide", "family": "silicate glasses and oxynitrides", "design": {"base": "Si", "second": "B", "second_percent": 29, "third": "Sr", "third_percent": 11, "fourth": null, "fourth_percent": 0, "nitrogen": 0}, "nominal_atomic_percent": {"B": 10.56, "O": 63.57, "Si": 21.86, "Sr": 4.01}, "method": "The learned potential PET-MAD-S 1.6 cooled 6 melts of about 99 atoms (starting temperature 4000 to 4500 K) at 110 to 120 K/ps, with its pressure corrected to DFT's, to 45% of their starting temperature, and then to 300 K in a few ps. r²SCAN+rVV10 then relaxed each glass's atoms and volume at 0 K. Springs kept the hot anions from pairing. So fast a quench leaves more disorder than a real glass has, and the composition may really crystallise or unmix. VASP then calculated the cells in r²SCAN+rVV10 at one k-point, without spin. A cell counts as relaxed if no force is over 0.15 eV/Å. A learned potential proposes how the ions follow a strain or a field, and directions in which it slides are pinned. That can leave one cell's modulus a fifth too high. The moduli are Voigt's averages, an upper bound. Neighbours are counted within 1.32 times the cation's usual distance to its three nearest anions, and their means are over the cations. The mean bond length averages each kind of bond's median. The formation energy is from the elements' crystals and molecules, whose runs had their own cutoff and k-meshes, with no correction. The electrons' responses are plain r²SCAN's. The spectrum is of independent electrons on a finer mesh, with the empty bands raised by HSE06's shift. Tauc's line is fitted where α is 30,000 to 200,000 per cm, and no gap is given where it ends well below the cells' lowest transitions. The index is at 633 nm, from ε∞ in a finite field, with that spectrum's dispersion.", "check_against_measurements": {"summary": "Against measurements on dense films and bulk glasses of oxides and oxynitrides, this method's mean error, and its root-mean-square error in a change, were: density 1% low and 5% (45 cases); Young's modulus 18% low and 21% (29 cases); index 1% high and 3% (34 cases); dielectric constant κ 3% low and 37% (76 cases); Tauc gap 13% low and 23% (31 cases, and 1 with no value). Over amorphous materials of all sorts, they were 1% high and 2% for 50 bond lengths, and 1% high and 13% for 53 coordination numbers. No formation energy or thermal conductivity was compared.", "properties": {"density": {"bar": "met", "least_change_taken_as_resolved": "12%"}, "Young's modulus": {"bar": "missed, with an error in a change of 21% (23% among films), against a bar of 11% and 64% for predicting no change", "least_change_taken_as_resolved": "26%"}, "refractive index": {"bar": "missed, with an error in a change of 4.1% among films, against a bar of 3.5% and 19% for predicting no change", "least_change_taken_as_resolved": "7%"}, "dielectric constant κ": {"bar": "missed, with an error in a change of 37% (45% among films), against a bar of 15% and 90% for predicting no change", "least_change_taken_as_resolved": "45%"}, "Tauc gap": {"bar": "missed, with an error in a change of 23%, against a bar of 9% and 39% for predicting no change", "least_change_taken_as_resolved": "26%"}, "mean bond length": {"bar": "missed, with an error in a change of 2.7% among films, against a bar of 2% and 22% for predicting no change", "least_change_taken_as_resolved": "4%"}, "mean coordination number": {"bar": "missed, with an error in a change of 13% (15% among films), against a bar of 10% and 69% for predicting no change", "least_change_taken_as_resolved": "17%"}}}, "density_g_per_cm3": {"mean": 2.549, "standard_error": 0.032, "cells": 6}, "youngs_modulus_gpa": {"mean": 57.529, "standard_error": 3.238, "cells": 6}, "refractive_index": {"mean": 1.516, "standard_error": 0.007, "cells": 4}, "static_dielectric_constant": {"mean": 4.871, "standard_error": 0.091, "cells": 4}, "tauc_gap_ev": {"mean": 7.161, "standard_error": 0.151, "cells": 4}, "mean_coordination": {"mean": 4.12, "standard_error": 0.031, "cells": 6}, "mean_bond_length_angstrom": {"mean": 1.766, "standard_error": 0.007, "cells": 6}, "formation_energy_ev_per_atom": {"mean": -2.897, "standard_error": 0.007, "cells": 6}, "reuss_lower_bound_on_youngs_modulus_gpa": 47.011, "neighbours": {"B": {"O": {"number": 3.194, "median_distance_angstrom": 1.383}}, "O": {"B": {"number": 0.525, "median_distance_angstrom": 1.383}, "Si": {"number": 1.385, "median_distance_angstrom": 1.622}, "Sr": {"number": 0.451, "median_distance_angstrom": 2.655}}, "Si": {"O": {"number": 4.015, "median_distance_angstrom": 1.622}}, "Sr": {"O": {"number": 7.083, "median_distance_angstrom": 2.655}}}, "spectrum": {"note": "Near and below the gap it includes the defect states that so fast a quench leaves.", "photon_energy_ev": [6.2, 6.7, 7.2, 7.7, 8.2, 8.7, 9.2, 9.7, 10.2], "epsilon_2": [0.01, 0.024, 0.049, 0.102, 0.201, 0.405, 0.771, 1.248, 1.706]}, "notes_on_the_results": {"remarks": ["HSE06's highest filled and lowest empty levels at Γ, which may be a defect's, lie 5.81, 5.62, 5.71, 5.75 eV apart in the cells. It puts the six levels on each side of the gap 1.10 eV further apart, on average, than r²SCAN does.", "Tauc's line is fitted to the cells' mean r²SCAN spectrum of independent electrons, raised by that much, where α is 30,000 to 200,000 cm⁻¹. α first reaches 10,000 cm⁻¹ at 7.20 eV and 100,000 cm⁻¹ at 8.75 eV.", "The cells' own indices are 1.533, 1.502, 1.518, 1.511, and those cells' mean density is 2.514 g/cm³."]}, "run_times": ["melt and quench on the learned potential PET-MAD-S 1.6 (with VASP's single points, to correct its pressure), 6 runs (96 to 104 atoms): 6,778 to 15,540 s each on 4 vCPUs (AMD EPYC).", "r²SCAN+rVV10 relaxation in VASP, 6 runs (96 to 104 atoms): 250 to 1,579 s each on 16 vCPUs (AMD EPYC, Intel Xeon).", "r²SCAN response to a field in VASP, 4 runs (96 to 104 atoms): 761 to 1,957 s each on 16 vCPUs (AMD EPYC, Intel Xeon).", "r²SCAN response to a field in VASP (again, by damped steps, as the Born charges had missed their sum rule), 3 runs (96 to 99 atoms): 1,104 to 2,058 s each on 16 vCPUs (AMD EPYC, Intel Xeon).", "r²SCAN+rVV10 force constants in VASP, 4 runs (96 to 104 atoms): 449 to 622 s each on 16 vCPUs (AMD EPYC, Intel Xeon).", "r²SCAN+rVV10 elastic constants in VASP, 6 runs (96 to 104 atoms): 616 to 1,797 s each on 16 vCPUs (AMD EPYC, Intel Xeon).", "HSE06 levels in VASP, 4 runs (96 to 104 atoms): 88 to 284 s each on 16 vCPUs (AMD EPYC, Intel Xeon).", "r²SCAN optical spectrum in VASP, 4 runs (96 to 104 atoms): 448 to 864 s each on 16 vCPUs (AMD EPYC, Intel Xeon)."]}